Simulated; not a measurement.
{"formula": "CaRuIn5", "space_group": "P4/mmm", "property": "optical response and colour of a metal", "method": {"name": "r²SCAN", "program": "dft", "known_error": "In our tests on 21 metals, its reflectance near 633 nm missed the measured one by 4 percentage points in the median, but by 19 to 28 in copper, TiN and AuAl₂, and in an earlier test by 38 in VN."}, "notes": ["The spectrum is that of independent particles, without local fields or spin–orbit coupling. The free electrons' damping isn't calculated, but taken as 0.1 eV. The transitions between bands are smeared by 0.1 eV, and their lifetimes, which would smooth peaks and dips, are left out.", "A reflectance is a flat surface's at normal incidence, and the colour is that of its mirror reflection in daylight. They and ε are means over polarisations. The film is free-standing and has that mean ε, and the sunlight is AM1.5G. The sphere is far smaller than the wavelength, and a value for a range is a mean over photon energy.", "The lowest plasmon is taken as the first energy at which ε₁ rises through zero with an ε₂ under 2, or under 5 if that zero is sharp. The strongest peak of energy loss can lie far higher. Over 8 eV ε₁ often grazes zero, so the plasmon can be many eV wide, and another zero could have counted. Its energy hasn't been tested against measurement."], "structure": {"cell": {"a": 4.66, "c": 7.509}, "sites": [["Ca", "1a", 0, 0, 0], ["Ru", "1b", 0, 0, 0.5], ["In", "1c", 0.5, 0.5, 0], ["In", "4i", 0, 0.5, 0.3037]], "relaxed_in": "r²SCAN", "starting_structure": "a calculated one from the Alexandria database"}, "values": {"unscreened_plasma_energy_of_free_electrons_eV": 4.37, "polarisation_of_plasmon_and_onset": "none, as they are those of the mean ε", "lowest_plasmon_eV": 12.07, "interband_onset_eV": null, "reflectance_percent": {"450 nm": 60, "550 nm": 61, "633 nm": 59, "650 nm": 59}, "permittivity_at_633_nm": {"ε1": -4.2, "ε2": 26}, "interband_ε2": {"0.5 eV": 45, "0.75 eV": 41, "1 eV": 29, "1.25 eV": 32, "1.5 eV": 31, "2 eV": 25, "3 eV": 14, "5 eV": 5.5}, "plasmonic_quality_−ε1/ε2_at_633_nm": 0.16, "colour_CIELAB": {"L*": 83, "a*": -3, "b*": 0, "C*": 3}, "sunlight_absorbed_by_an_opaque_piece_percent": 38, "daylight_through_a_10_nm_film_percent": 17, "width_of_hyperbolic_range_eV": 0.0, "absorption_of_a_small_sphere_in_water_um2_per_um3": {"400 to 700 nm": 13, "700 to 1350 nm": 4.6}, "mean_interband_ε2_from_800_to_2500_nm": 34}, "ground_state": {"method": "r²SCAN", "program": "dft", "energy_above_hull_meV_per_atom": 79, "magnetic_order": "none"}, "notes_on_the_results": {"notes": ["The mean ε₁ first rises through zero at 1.09 eV, but with an ε₂ of 28 that is too damped to count as a plasmon. The lowest zero that is sharp, or has little loss, is the plasmon at 12.07 eV.", "The mean ε₂ of the transitions between bands is already over 1 at 0.3 eV, the lowest energy that is looked at, so no onset is given. A clear window, in which it stays under 1 just above the plasmon, is looked for only where the plasmon lies under 5 eV.", "At 633 nm, by axis, ε is 0.20 + 21i across c and −13 + 37i along c. Depending on the polarisation, it reflects 54% across c and 70% along c, a contrast of 15 points by the unrounded values.", "The absorption of a small sphere of it in water has no strong, clear peak between 0.5 and 5 eV, but rises to 94 μm² per μm³ by 5 eV. The sphere's plasmon needs ε₁ near −3.5 and a small ε₂.", "From 1.31 eV to 1.75 eV, ε₁ is negative for one polarisation and positive for another, and that is the widest of several such stretches. But to count as hyperbolic it has to be larger in size than ε₂ in both, and no such range is 0.05 eV wide. Within that stretch it comes nearest at 1.52 eV, where ε is −6.7 + 27i across c and 11 + 40i along c."]}, "run_times": {"this_property": ["r²SCAN single point with independent-particle optics (7 atoms, 384 k-points, 192-point k-mesh for the optics, 105 bands, k·p interpolation between the k-points): 73 s on 4 vCPUs (AMD EPYC)."]}}